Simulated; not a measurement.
{"formula": "SrSbS2F", "space_group": "P-1", "property": "point defect", "of": {"defect": "Sb on Sr's site", "site": ["Sr", "2i", 0.2318, 0.4792, 0.106]}, "method": {"name": "HSE06 supercell at one k-point, with the atoms held where r²SCAN+rVV10 left them after a search in PBEsol, and corrected for its size", "program": "VASP 6.6.1, with our DFT code for the band gap and the permittivities, and pydefect 0.10.1 for the correction"}, "notes": ["Charges from +3 to −1 were calculated, in a supercell of 80 atoms whose images lie 11.7 Å apart. There, at one mean-value k-point, away from Γ, VASP relaxed 19 defect structures with PBEsol, and then, with r²SCAN+rVV10, the best at each charge that the defect held. A relaxation stops, often at its first step in the second functional, once it is predicted to gain under 4 meV more in the first or 8 meV in the second, and that gain is counted. One that runs out of steps may have up to 50 meV left. The size correction (after Kumagai and Oba) uses a static permittivity of 10.0 to 14.3 by axis. Of two sites it is on the one that is lowest at a charge of +3, by 0.01 eV in PBEsol. Its other charges were started only there, and on another site its levels may differ.", "VASP then ran HSE06 on four of the defect's structures and on the perfect cell, with the atoms held. Those are the states that were stable in r²SCAN or might become so, and the hybrid hasn't tested any other charge. The valence-band top is the perfect cell's highest level, moved by r²SCAN's step from its k-point to the true top, and the gap of 2.1 eV is HSE06's by our DFT code. These values leave out spin–orbit coupling, which hardly changes the ground state's gap.", "Only the nearest neighbours are listed, so longer bonds may be left out.", "The remaining notes are on the crystal's structure and ground state.", "The gap in r²SCAN+rVV10 is typically 20 to 30% too narrow, by our tests."], "caution": "Some of these results are doubtful; see the notes after them.", "values": {"host_band_gap_eV": 2.06, "stable_charges": null, "transition_levels": [{"charges": "+1/-1", "above_valence_band_eV": null, "below_conduction_band_eV": null}]}, "structure": {"cell": {"a": 5.785, "b": 5.857, "c": 13.34, "alpha": 85.58, "beta": 86.12, "gamma": 89.84}, "sites": [["Sr", "2i", 0.2318, 0.4792, 0.106], ["Sr", "2i", 0.2682, 0.0162, 0.8939], ["Sb", "2i", 0.2295, 0.9635, 0.3688], ["Sb", "2i", 0.2735, 0.5975, 0.6318], ["S", "2i", 0.1599, 0.3813, 0.3772], ["S", "2i", 0.2186, 0.9615, 0.1909], ["S", "2i", 0.2809, 0.5278, 0.8093], ["S", "2i", 0.335, 0.0203, 0.6291], ["F", "2i", 0.0001, 0.2489, 0.9993], ["F", "2i", 0.5, 0.2516, 0.9992]], "relaxed_in": "r²SCAN+rVV10", "starting_structure": "a calculated one from the Open Quantum Materials Database"}, "ground_state": {"method": "r²SCAN+rVV10", "program": "our DFT code", "energy_above_hull_meV_per_atom": 0, "magnetic_order": "none"}, "notes_on_the_results": {"notes": ["As the Fermi level rises through the gap, the defect's charge seems to go from +1 to −1. (+1/−1) isn't settled: at a charge of 0, the study in r²SCAN, with self-interaction taken out, traps its electron, and the hybrid binds it less than that study does, and by under 0.6 eV if at all, on a structure from that study. Whatever that state's energy, the charges +1 and −1 cross 1.63 eV above the valence-band top and 0.43 eV below the conduction-band bottom, so the donor level is at least that deep. The charge of −1 may not be stable at all, since the state at a charge of 0 may lie lower.", "Counting from the valence-band top, the study from r²SCAN+rVV10's energies, in the same gap, has (+1/0) at 1.59 eV; (0/−1) at 1.68 eV. That study's energy at a charge of 0 isn't plain r²SCAN's, whose self-interaction tends to spread a carrier. The trapped electron's energy is taken from its orbital, as calculated in the same structure without that carrier. Not all of that study's levels are settled.", "At a charge of +1, it has 5 S at 2.66 to 2.93 Å and 4 F at 2.85 to 3.03 Å, where Sr had 4 F at 2.49 Å and 4 S at 3.10 to 3.15 Å, and lies 0.7 Å off the site. At a charge of −1, it has 5 S at 2.60 to 2.91 Å and 4 F at 3.01 to 3.07 Å, where Sr had 4 F at 2.49 Å and 4 S at 3.10 to 3.15 Å, and lies 0.7 Å off the site, and one S atom has moved 0.9 Å towards the defect's site.", "With self-interaction taken out, the study in r²SCAN traps an electron 0.46 eV from the conduction-band bottom, at a charge of 0. Methods can differ by half an eV or more on such a carrier, even on one structure.", "These further numbers aren't settled. A state at a charge of 0 isn't counted, since a carrier is bound less than in r²SCAN with its self-interaction taken out. If it is counted, then by HSE06's own states, at +1, 0 and −1, the metastable (+1/0) lies 0.27 eV below the conduction-band bottom."], "on_the_method": {"known_error": "This sort of defect wasn't checked systematically, but donors' levels deeper than 0.1 eV were 0.3 eV from measured ones on average, and anion vacancies' 0.5 eV."}}, "run_times": {"this_property": ["Our DFT code, r²SCAN single point (20 atoms, 24 k-points): 19 s on 4 vCPUs (AMD EPYC).", "Our DFT code, r²SCAN single point (20 atoms, 100 k-points): 16 s on 16 vCPUs (AMD EPYC).", "Our DFT code, r²SCAN single point with band energies, 3 runs (20 atoms, 24 k-points): from 8 s (bands at 15 k-points) to 13 s (bands at 70 k-points) on 16 vCPUs (AMD EPYC), summing to 33 s.", "Our DFT code, HSE06 single point with band energies (20 atoms, 24 k-points, bands at 3 k-points): 2.0 min on 32 vCPUs (Intel Xeon).", "Our DFT code, r²SCAN single point with band energies (20 atoms, 50 k-points, bands at 4 k-points): 13 s on 16 vCPUs (Intel Xeon).", "Our DFT code, r²SCAN DFPT Γ-point phonons, permittivity and Born charges with their ground state (20 atoms, 36 k-points, further k-points of its own for the field's response): 4.0 min on 16 vCPUs (Intel Xeon).", "pydefect, finite-size charge corrections, 27 runs: 2 to 4 s each on 4 vCPUs, summing to 58 s.", "Its runs, timed or not, include those on the perfect crystal, and the semilocal search for the defect's structures."]}}